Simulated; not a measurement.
{"material": "amorphous As₂₉Te₅₆Se₁₅", "nominal_atomic_percent": {"As": 29.0, "Se": 15.0, "Te": 56.0}, "how_its_cells_were_made": "A learned potential (a NEP) cooled 6 melts of about 100 atoms (starting temperature 1200 K) at 0.7 K/ps, under 0.3 GPa, and another, PET-MAD, annealed them. VASP, in r²SCAN+rVV10 without spin, then relaxed each glass's atoms and volume at 0 K. The melts were cooled under a load, which was chosen to bring six trial glasses near their measured densities. So fast a quench leaves more disorder than a real glass has, and the composition may really crystallise or unmix.", "cell": "Number 4 of 6. One cell's values scatter about the glass's.", "atoms_in_the_cell": {"As": 30, "Se": 15, "Te": 57}, "structure": {"method": "A learned potential's quench, last relaxed in r²SCAN+rVV10 by our DFT code.", "cubic_cell_side_angstrom": 14.962, "positions_angstrom": {"As": [[2.09, 8.58, 9.11], [8.41, 13.56, 8.54], [12.85, 6.65, 11.11], [9.96, 5.88, 7.64], [4.13, 5.17, 13.06], [7.62, 9.59, 13.15], [6.73, 7.44, 2.51], [5.03, 7.62, 0.67], [4.77, 4.28, 1.38], [10.92, 9.82, 4.27], [13.51, 6.51, 8.71], [11.09, 13.19, 5.76], [12.43, 14.27, 3.12], [7.19, 6.17, 11.76], [12.51, 8.41, 5.6], [8.21, 3.18, 8.84], [2.42, 3.1, 5.96], [12.12, 0.04, 0.72], [7.33, 12.79, 1.39], [10.88, 3.71, 14.14], [11.19, 2.86, 10.87], [2.83, 11.57, 7.06], [0.82, 10.0, 14.07], [0.36, 5.11, 13.18], [1.42, 2.85, 12.98], [14.0, 10.38, 11.05], [5.39, 11.4, 6.99], [10.84, 11.63, 1.14], [14.85, 0.02, 3.16], [4.52, 2.16, 8.25]], "Se": [[12.84, 11.94, 2.57], [4.88, 6.76, 11.44], [6.28, 2.29, 9.89], [12.02, 5.67, 0.04], [10.36, 8.13, 7.93], [0.66, 8.81, 11.92], [2.24, 6.43, 13.92], [5.12, 6.61, 4.13], [3.11, 3.66, 11.51], [12.7, 2.96, 12.77], [4.85, 10.03, 0.38], [2.35, 11.0, 9.36], [12.78, 2.64, 9.19], [2.78, 13.95, 7.34], [9.38, 12.8, 2.69]], "Te": [[3.06, 8.16, 6.68], [1.43, 11.59, 2.18], [14.59, 12.07, 5.8], [5.07, 2.66, 3.4], [12.17, 11.43, 7.4], [0.1, 3.61, 7.11], [3.62, 10.38, 3.41], [8.12, 8.45, 10.85], [9.86, 11.56, 9.48], [5.85, 0.77, 6.47], [6.1, 12.44, 9.27], [7.37, 5.63, 8.55], [10.52, 5.48, 10.74], [0.81, 5.3, 9.25], [14.49, 8.93, 8.46], [3.9, 14.91, 2.0], [12.19, 13.24, 10.15], [3.05, 7.54, 2.91], [9.4, 11.46, 13.11], [14.82, 9.01, 4.46], [8.51, 12.87, 6.0], [14.63, 7.29, 2.22], [11.48, 2.02, 5.16], [7.71, 1.74, 2.8], [10.43, 9.05, 1.84], [8.87, 0.56, 11.7], [14.74, 0.41, 0.55], [14.68, 0.24, 10.29], [8.3, 6.06, 5.29], [6.89, 9.87, 3.5], [14.01, 11.85, 13.44], [4.23, 4.55, 7.21], [7.55, 0.25, 0.4], [11.21, 14.39, 12.55], [5.15, 10.49, 12.81], [14.11, 2.41, 4.2], [11.75, 9.02, 11.41], [14.27, 4.51, 0.56], [10.21, 5.64, 3.31], [5.64, 13.29, 3.42], [4.87, 0.37, 13.05], [13.66, 9.0, 0.31], [12.33, 5.82, 5.02], [2.58, 2.68, 0.39], [0.15, 14.47, 7.18], [3.59, 14.74, 10.7], [2.12, 4.12, 3.6], [8.07, 2.4, 6.27], [7.07, 13.51, 12.7], [5.42, 8.91, 7.87], [7.6, 6.74, 14.4], [11.18, 2.35, 1.44], [7.35, 4.13, 0.71], [8.66, 9.06, 5.59], [11.71, 0.3, 7.35], [2.95, 12.93, 0.26], [1.3, 13.65, 11.91]]}}, "density": {"method": "The volume that VASP's r²SCAN+rVV10 gave after the learned potential's quench.", "known_error": "It was about 4% under the measured density in 32 chalcogenide glasses and films.", "g_per_cm3": 5.31}, "thermal_conductivity": {"method": "Calculated by the harmonic theory of Allen and Feldman, in r²SCAN+rVV10 without spin, by our plane-wave PAW DFT code. That relaxed the cell's atoms again at its volume, to 0.003 eV/Å, and found its force constants by perturbation theory, at 300 eV and Γ. They were interpolated to 4×4×4 wavevectors. The long-ranged forces of the Born charges are left out in this cell, where the filled and empty levels at that k-point, which may be a defect's, lie within 0.5 eV, and the levels there are smeared by 0.05 eV. A mode's diffusivity sums its couplings to the others by the heat flux, and we gave that sum's delta function a Gaussian's standard deviation of 0.29 meV, which is four spacings of the lower half of the modes. The modes have Bose–Einstein statistics, and the structure is frozen at every temperature. Anharmonicity, the long free paths of sound waves, any electrons' heat and a film's interfaces are left out.", "known_error": "It usually reads low, and it failed its check on changes. For about 35 chalcogenide glasses and films at room temperature, it gave a median of about 0.75 of the measured value, and 0.6 to 1.15 for eight in ten. Most bulk selenides read about 0.7, as did Ge₂Sb₂Te₅, the best-measured film, while one laboratory's films and two Te-rich glasses mostly read high. It followed the changes among bulk Ge–Ga–Se glasses, but among like tellurides it did worse than assuming none. Other temperatures are unchecked, and many such glasses soften or crystallise below 600 K.", "cautions": ["Some of these results are doubtful; see the notes after them."], "at_300_k_w_per_m_k": 0.13, "along_x_y_and_z_at_300_k_w_per_m_k": [0.139, 0.12, 0.129], "by_temperature_w_per_m_k": {"100 K": 0.123, "150 K": 0.127, "200 K": 0.128, "250 K": 0.129, "300 K": 0.13, "400 K": 0.13, "500 K": 0.13, "600 K": 0.13}, "notes_on_the_results": {"cautions": ["In this cell, some interpolated modes away from Γ are imaginary, and are left out."]}}, "run_times": ["r²SCAN+rVV10 relaxation, perturbation theory and Allen–Feldman sums in our DFT code (102 atoms): 3,159 s on 16 vCPUs (AMD EPYC)."]}